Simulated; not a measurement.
{"formula": "BaZnP2O7", "space_group": "P-1", "property": "vacancy", "of": {"defect": "P vacancy", "site": ["P", "2i", 0.2949, 0.6887, 0.8998], "charge": 0}, "method": {"name": "r²SCAN supercell, relaxed in a fixed cell", "program": "dft", "known_error": "In 25 pure metals the vacancy's energy was 0.3 eV from the measured one on average and up to 1.1 eV off, and five vacancies other than O's in compounds with a gap were 0.2 to 1.1 eV too low; no alloy or metallic compound was checked, and of magnetic compounds only two oxides, whose O vacancies were 0.3 and 0.9 eV too high."}, "notes": ["It is in a supercell of 88 atoms that repeats every 10.3 Å.", "In the compound the chemical potential of P is at most its element's, and wherever it is lower, the vacancy costs less by as much.", "Only the neutral defect was calculated, though in a crystal with a gap a charged one may cost less.", "An element's sites are numbered in the order in which the structure lists them.", "The remaining notes are on the crystal's structure and ground state.", "The gap in r²SCAN is typically 20 to 30% too narrow, by our tests."], "structure": {"cell": {"a": 5.311, "b": 7.357, "c": 7.595, "alpha": 102.57, "beta": 92.5, "gamma": 94.11}, "sites": [["Ba", "2i", 0.2018, 0.2765, 0.4317], ["Zn", "2i", 0.2007, 0.1119, 0.8946], ["P", "2i", 0.2972, 0.7689, 0.2855], ["P", "2i", 0.2949, 0.6887, 0.8998], ["O", "2i", 0.0677, 0.8857, 0.2974], ["O", "2i", 0.1112, 0.8447, 0.9061], ["O", "2i", 0.2153, 0.5218, 0.7534], ["O", "2i", 0.2702, 0.6275, 0.0901], ["O", "2i", 0.2951, 0.6521, 0.426], ["O", "2i", 0.4315, 0.2311, 0.1031], ["O", "2i", 0.4559, 0.1087, 0.7033]], "relaxed_in": "r²SCAN", "starting_structure": "a measured one from the Crystallography Open Database"}, "values": {"formation_energy_with_its_atom_put_in_its_element_eV": 11.44, "the_same_with_no_atom_moved_eV": 16.07, "element_as": "black P (space group Cmce; measured enthalpies usually start from red P or else from white P, which lies higher)", "change_of_net_moment_muB": 1.0}, "ground_state": {"method": "r²SCAN", "program": "dft", "energy_above_hull_meV_per_atom": 0, "magnetic_order": "none"}, "notes_on_the_results": {"notes": ["Of the sites that DFT relaxed, the cheapest is P2.", "Relaxing moves the nearest atoms: 4 O by between 1.02 Å inwards and 0.37 Å outwards. That counts only the distance from the site, and the whole move is up to 1.57 Å. The distances that shorten by 0.4 Å or more, to under 3.6 Å, are 2 O–O from 2.53 to 1.36 Å, 1 Ba–O from 4.05 to 3.52 Å, 1 O–Zn from 4.25 to 2.97 Å, 1 O–Zn from 4.36 to 2.99 Å, 1 O–P from 4.04 to 3.19 Å, 1 O–O from 4.61 to 3.33 Å and 1 more, which may include new bonds.", "The crystal's gap in r²SCAN is 5.26 eV, and the vacancy leaves 4.0 electrons in it, about 0.7 eV above the valence band, and 1.0 empty states in it, about 2.0 eV above the valence band. Further filled levels lie up to about 0.1 eV above the valence band.", "A learned potential (PET-OMat) gave DFT its first guess. It also pushed the atoms around this vacancy to look for other minima, and the lowest that it reached in that way led DFT to the same energy as another starting structure. From the undistorted crystal, DFT reached the same energy. Ten further starting structures for DFT, on one of the sites, had a new bond or two between the vacancy's anions, or one anion moved into the empty site. Those gave no clearly lower form. Also relaxed: P2 from a starting structure with an anion in the empty site, 0.38 eV higher (its largest move is O's 1.21 Å, its shortest new contact is O–O at 1.28 Å and its highest filled level lies about 1.0 eV above the valence band); P2 from a starting structure with an anion in the empty site, 0.41 eV higher (its largest move is O's 1.57 Å, its shortest new contact is O–O at 1.27 Å and its highest filled level lies about 1.0 eV above the valence band); P2 from a starting structure with bonded anions, 0.88 eV higher (its largest move is O's 1.47 Å, its shortest new contact is O–O at 1.33 Å and its highest filled level lies about 1.6 eV above the valence band); P2 from a starting structure with bonded anions, 0.95 eV higher; P2 from a starting structure with bonded anions, 1.08 eV higher; P2 from a starting structure with an anion in the empty site, 2.70 eV higher. A further site was relaxed only with that potential, which puts P1 higher, though it can misrank them."]}, "run_times": {"this_property": ["The learned potential PET-OMat, relaxations of a supercell with a vacancy (87 atoms, 2 defect positions): 2.5 min on 16 vCPUs (Intel Xeon).", "r²SCAN relaxation in a fixed cell, 27 runs (6 k-points): from 25 s (87 atoms, 11 steps) to 2.6 min (87 atoms, spin-polarised, 8 steps) on 16 vCPUs, summing to 35 min.", "r²SCAN single point, 29 runs: from 5 s (22 atoms, 72 k-points) to 1.9 min (87 atoms, 6 k-points, spin-polarised) on 16 vCPUs, summing to 22 min.", "r²SCAN single point (22 atoms, 24 k-points): 8 s on 4 vCPUs (AMD EPYC).", "Together these used 16 vCPU-hours.", "Its runs, timed or not, include those on the perfect crystal, but not any shared ones behind its element's energy."]}}